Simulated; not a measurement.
{"formula": "FrLa(CO3)2", "space_group": "C2/c", "property": "band gap", "method": {"name": "HSE06, without phonons or spin–orbit coupling, but for the values that name the coupling", "program": "dft"}, "notes": ["The change that spin–orbit coupling makes to the gap is from HSE06 made self-consistent with it.", "Coordinates of k are in the reciprocal axes of the conventional cell.", "The remaining notes are on the crystal's structure and ground state.", "Nearly all the compounds of Fr from which the hull is built are copies of like elements' compounds, so a missing competing phase is likelier than usual."], "structure": {"cell": {"a": 9.394, "b": 9.705, "c": 7.637, "beta": 111.59}, "sites": [["Fr", "4e", 0, 0.1039, 0.25], ["La", "4e", 0, 0.6017, 0.25], ["C", "8f", 0.221, 0.3782, 0.2424], ["O", "8f", 0.0897, 0.3836, 0.1017], ["O", "8f", 0.1798, 0.2135, 0.749], ["O", "8f", 0.2556, 0.0309, 0.628]], "relaxed_in": "r²SCAN", "starting_structure": "a guess, made by putting other elements into another crystal's structure, with its cell estimated from like compounds, by learned potentials and a fit to DFT's volumes"}, "values": {"band_gap_eV": 6.01, "gap_type": "direct", "valence_top_at": "zone-boundary point k = (0, 1, 0)", "conduction_bottom_at": "zone-boundary point k = (0, 1, 0)", "least_direct_gap_eV": 6.01, "band_gap_with_spin_orbit_eV": 6.0, "least_direct_gap_with_spin_orbit_eV": 6.0}, "ground_state": {"method": "r²SCAN", "program": "dft", "energy_above_hull_meV_per_atom": 0, "band_gap_eV": 4.76, "band_gap_with_spin_orbit_eV": 4.76, "magnetic_order": "none"}, "notes_on_the_results": {"on_the_method": {"known_error": "In our tests on 19 crystals other than halides to which it gave over 6 eV, HSE06 missed the measured gap, mostly an edge of absorption, by 0.65 eV on average, and was usually too narrow."}}, "run_times": {"this_property": ["HSE06 single point with band energies (20 atoms, 18 k-points, bands at 4 k-points): 10 s on 16 vCPUs (AMD EPYC).", "HSE06 single point (20 atoms, 12 k-points): 13 s on 16 vCPUs (Intel Xeon).", "HSE06+SOC single point (20 atoms, 12 k-points): 2.9 min on 32 vCPUs (Intel Xeon).", "Together these used 97 vCPU-minutes."]}}